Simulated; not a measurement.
{"formula": "Ca2Mg3Cd", "space_group": "P6_3/mmc", "property": "electric field gradients and quadrupole couplings", "method": {"name": "r²SCAN", "program": "dft", "known_error": "In our tests on 74 crystals, 83 quadrupole couplings of various elements lay typically 10% from the measured ones, and within 25% four times in five, though small ones can be far off."}, "caution": "Some of these results are doubtful; see the notes after them.", "structure": {"cell": {"a": 6.146, "c": 9.877}, "sites": [["Ca", "4f", "1/3", "2/3", 0.0598], ["Mg", "6h", 0.8337, 0.6674, 0.25], ["Cd", "2a", 0, 0, 0]], "relaxed_in": "r²SCAN", "starting_structure": "a guess, made by putting other elements into another crystal's structure, and relaxing or resizing it with learned potentials"}, "values": {"sites": null}, "ground_state": {"method": "r²SCAN", "program": "dft", "energy_above_hull_meV_per_atom": 0, "magnetic_order": "none"}, "notes_on_the_results": {"notes": ["The gradients are for atoms at rest. Vzz is the tensor's principal value of largest size, in 10²¹ V/m², and η its asymmetry. C_Q is the size of eQVzz/h, for ²⁵Mg, which has spin 5/2 and Q = +199 mb (Stone, IAEA, INDC(NDS)-0833, 2021). None is given as a value, since a gradient at Mg didn't settle.", "The gradient at Mg didn't settle, since its Vzz of about +0.11 changes by 0.04 on a coarser mesh of k-points.", "Vzz at other sites: Ca +0.12, Cd −2.67.", "At another element's site that isn't called unsure, a coarser mesh of k-points may change the gradient by up to a quarter, or by 0.04 × 10²¹ V/m² where it is small.", "The remaining notes are on the crystal's structure and ground state.", "Learned potentials relaxed some other structures of this formula and put them higher, and DFT didn't calculate them, so one may still be lower."]}, "run_times": {"this_property": ["r²SCAN single point with electric field gradients (12 atoms, 847 k-points): 10 s on 16 vCPUs (Intel Xeon).", "r²SCAN single point with electric field gradients (12 atoms, 320 k-points): 20 s on 4 vCPUs (Intel Xeon).", "Together these used 4.0 vCPU-minutes."]}}